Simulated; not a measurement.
{"subject": "a clean grain boundary", "material": "Cu (fcc)", "boundary": "Σ37 (750)[001] symmetric tilt boundary", "method": "Plane-wave PAW DFT in our DFT code, at 0 K, without vibrations or spin–orbit coupling. The cell is a periodic bicrystal of 120 atoms, with two equivalent boundaries about 13 Å apart. r²SCAN relaxed its atoms (to 0.01 eV/Å, from a shaken start in place of the program's test for saddles) and its third vector, with the other two held at r²SCAN's bulk lattice. The boundary's energy is the bicrystal's excess over the perfect crystal, on the same k-points in the plane. The work of separation is the energy to part one boundary into two faces in the same repeat, so it has no plastic work and no larger reconstruction. The faces are as the cut leaves them, and may keep part of the boundary. r²SCAN relaxed the faces on a coarser mesh, and their energy is on the bicrystal's. The values in PBEsol and RPBE are single points on r²SCAN's structures, scaled evenly to each method's own bulk volume. The bicrystal's mesh has 64 k-points, a Gaussian smearing of 0.15 eV is extrapolated to none, and the smooth cutoff's middle is 450 eV in r²SCAN, 450 eV in PBEsol and 450 eV in RPBE. The search for lower electronic states was on for these energies.", "search": "Potentials only proposed the structures. 1,440 trials, many with annealing, varied the grains' slide and the boundary's number of atoms, in repeats of up to 2 coincidence cells. Most ran on the learned potential NEP89, and the learned potential PET-MAD ranked the best. The first two searches, which were independent, ended on the same energy. r²SCAN relaxed 4 candidates, and this is the lowest that ended soundly, or the simplest within 0.003 J/m² plus 0.7% of it. The cut is the weakest that the potential found among 103 flat and wavy ones, with the two weakest compared in r²SCAN.", "lab_check": "This sort missed its lab check, of clean boundaries in metals. The median of three of our higher-energy boundaries stood for a polycrystal. The energies were measured hot, and ours are at 0 K. Works of separation are unchecked.", "our_tests": "These are of samples from all our crystals. Of 62 boundaries searched again, about three times as long and from other seeds, 4 fell by 3 to 5% in energy and no other by over 1%. In 30, grains 1.7 times as thick changed the energy by 1.3% on average (at most 6.5%), and the excess volume by 0.03 Å (10% of its mean). Relaxing 13 again, with no symmetry and the program's own tolerances and test for saddles, left 12 within 0.5%, while one grain of the other transformed. On six, VASP's r²SCAN was within 3% of our DFT code's in the work of separation, and in the energy within 4%, or 0.003 J/m² for a twin of 0.02.", "geometry": {"relation": "The upper grain is the lower one turned by 180° about the boundary's normal.", "disorientation_deg": 18.9, "lower_grain's_directions": {"x": "[001]", "y": "[5-70]"}, "r²SCAN_lattice_constants_A": [3.576, 3.576, 3.576], "in_series": ["symmetric tilt about [001], at 71.1° (the tilt angle, which is 0° on (100))"]}, "boundary_energy_J_m2": {"r²SCAN": 0.774, "PBEsol": 0.809, "RPBE": 0.637}, "work_of_separation_J_m2": {"r²SCAN": 3.06, "PBEsol": 3.22, "RPBE": 2.15}, "agreement": "The methods agree on the sign of the boundary's energy, and span 22% of r²SCAN's value. The methods agree on the sign of the work of separation, and span 35% of r²SCAN's value.", "r²SCAN_form": {"about": "A bond joins atoms within 3.05 Å. An atom is disturbed if its nearest shells, of twelve or more atoms, lie, as a root mean square, over a tenth of the shortest bond from their places in either grain. A hole's radius is the distance from its middle to the nearest nucleus. Counts are for one boundary.", "excess_volume_A3_per_A2": 0.2, "repeat_in_coincidence_cells": 1, "repeat's_area_A2": 55.0, "the_boundary's_plane_is": "a mirror", "disturbed_atoms_per_nm2": 27.3, "net_bonds_missing_per_nm2": 10.9, "bonds_cut_in_separation_per_nm2": 58.2, "shortest_distances_A": {"bicrystal": {"Cu–Cu": 2.27}, "bulk": {"Cu–Cu": 2.53}}, "roomiest_hole's_radius_A": {"bicrystal": 1.97, "bulk": 1.79}}, "r²SCAN_sites": {"about": "The 12 most disturbed of the boundary's unlike sites, and then the bulk's.", "columns": ["element", "height_over_the_boundary_A", "in_each_repeat", "bonds", "shortest_bond_A", "mean_bond_A", "voronoi_volume_A3", "bader_charge_e"], "rows": [["Cu", 1.14, 2, 10, 2.27, 2.44, 11.2, -0.06], ["Cu", 1.13, 2, 10, 2.27, 2.46, 11.3, -0.06], ["Cu", 0.0, 1, 13, 2.65, 2.67, 13.4, 0.06], ["Cu", 0.0, 1, 13, 2.66, 2.68, 13.5, 0.05], ["Cu", 0.0, 1, 11, 2.47, 2.51, 11.8, 0.01], ["Cu", 0.0, 1, 11, 2.45, 2.49, 11.6, 0.01], ["Cu", 1.75, 2, 11, 2.38, 2.55, 12.4, 0.02], ["Cu", 1.73, 2, 11, 2.4, 2.56, 12.5, 0.02], ["Cu", 0.0, 1, 12, 2.5, 2.55, 11.8, 0.0], ["Cu", 1.25, 2, 12, 2.46, 2.53, 11.4, 0.01], ["Cu", 1.29, 2, 12, 2.48, 2.57, 12.0, -0.01], ["Cu", 1.27, 2, 12, 2.46, 2.55, 11.8, 0.0], ["Cu", "bulk", null, 12, 2.53, 2.53, 11.4, 0.0]]}, "r²SCAN_other_forms": [{"repeat_in_coincidence_cells": 2, "boundary_energy_J_m2": 0.782, "excess_volume_A3_per_A2": 0.22}, {"repeat_in_coincidence_cells": 1, "boundary_energy_J_m2": 0.79, "excess_volume_A3_per_A2": 0.2}], "r²SCAN_structure": {"about": "The relaxed bicrystal, in Cartesian Å. One boundary lies at z = 12.66, and the other at about 0.", "cell": [[3.576, 0.0, 0.0], [0.0, 15.379, 0.0], [0.0, 0.0, 25.33]], "atoms": ["Cu 0.00 13.71 0.00", "Cu 1.79 7.36 0.00", "Cu 0.00 0.90 0.00", "Cu 1.79 10.02 0.00", "Cu 0.00 3.58 0.00", "Cu 0.00 6.02 1.13", "Cu 1.79 12.42 1.14", "Cu 1.79 14.93 1.25", "Cu 0.00 8.55 1.27", "Cu 1.79 2.09 1.29", "Cu 1.79 4.54 1.73", "Cu 0.00 10.96 1.75", "Cu 0.00 13.49 2.44", "Cu 1.79 7.07 2.45", "Cu 0.00 0.64 2.55", "Cu 1.79 9.57 2.73", "Cu 0.00 3.14 2.73", "Cu 0.00 5.59 3.45", "Cu 1.79 12.01 3.45", "Cu 1.79 14.55 3.75", "Cu 0.00 8.12 3.82", "Cu 1.79 1.69 3.88", "Cu 1.79 4.15 4.30", "Cu 0.00 10.57 4.30", "Cu 0.00 13.07 4.88", "Cu 1.79 6.65 4.90", "Cu 0.00 0.22 5.07", "Cu 1.79 9.15 5.28", "Cu 0.00 2.72 5.30", "Cu 0.00 5.20 5.88", "Cu 1.79 11.61 5.88", "Cu 1.79 14.12 6.25", "Cu 0.00 7.69 6.33", "Cu 1.79 1.26 6.42", "Cu 1.79 3.77 6.79", "Cu 0.00 10.18 6.79", "Cu 0.00 12.65 7.36", "Cu 1.79 6.23 7.39", "Cu 0.00 15.16 7.59", "Cu 1.79 8.73 7.77", "Cu 0.00 2.31 7.79", "Cu 0.00 4.80 8.36", "Cu 1.79 11.23 8.37", "Cu 1.79 13.69 8.78", "Cu 0.00 7.26 8.84", "Cu 1.79 0.83 8.91", "Cu 1.79 3.37 9.21", "Cu 0.00 9.79 9.22", "Cu 0.00 12.24 9.93", "Cu 1.79 5.81 9.94", "Cu 0.00 14.73 10.12", "Cu 1.79 8.31 10.21", "Cu 0.00 1.89 10.22", "Cu 0.00 4.42 10.92", "Cu 1.79 10.84 10.93", "Cu 1.79 13.29 11.38", "Cu 0.00 6.83 11.39", "Cu 1.79 0.45 11.41", "Cu 1.79 2.96 11.53", "Cu 0.00 9.36 11.53", "Cu 0.00 1.67 12.66", "Cu 1.79 8.02 12.66", "Cu 0.00 14.48 12.66", "Cu 1.79 5.36 12.66", "Cu 0.00 11.80 12.66", "Cu 0.00 9.36 13.80", "Cu 1.79 2.96 13.80", "Cu 1.79 0.45 13.92", "Cu 0.00 6.83 13.94", "Cu 1.79 13.29 13.95", "Cu 1.79 10.84 14.40", "Cu 0.00 4.42 14.41", "Cu 0.00 1.89 15.11", "Cu 1.79 8.31 15.12", "Cu 0.00 14.73 15.21", "Cu 1.79 5.81 15.39", "Cu 0.00 12.24 15.40", "Cu 0.00 9.79 16.11", "Cu 1.79 3.37 16.12", "Cu 1.79 0.83 16.42", "Cu 0.00 7.26 16.49", "Cu 1.79 13.69 16.55", "Cu 1.79 11.23 16.96", "Cu 0.00 4.80 16.97", "Cu 0.00 2.31 17.54", "Cu 1.79 8.73 17.56", "Cu 0.00 15.16 17.74", "Cu 1.79 6.23 17.94", "Cu 0.00 12.65 17.97", "Cu 0.00 10.18 18.54", "Cu 1.79 3.77 18.54", "Cu 1.79 1.26 18.91", "Cu 0.00 7.69 19.00", "Cu 1.79 14.12 19.08", "Cu 1.79 11.61 19.45", "Cu 0.00 5.20 19.45", "Cu 0.00 2.72 20.03", "Cu 1.79 9.15 20.05", "Cu 0.00 0.22 20.26", "Cu 1.79 6.65 20.43", "Cu 0.00 13.07 20.45", "Cu 0.00 10.57 21.03", "Cu 1.79 4.15 21.03", "Cu 1.79 1.69 21.45", "Cu 0.00 8.12 21.51", "Cu 1.79 14.55 21.58", "Cu 1.79 12.01 21.88", "Cu 0.00 5.59 21.88", "Cu 0.00 3.14 22.60", "Cu 1.79 9.57 22.60", "Cu 0.00 0.64 22.78", "Cu 1.79 7.07 22.88", "Cu 0.00 13.49 22.89", "Cu 0.00 10.96 23.58", "Cu 1.79 4.54 23.60", "Cu 1.79 2.09 24.04", "Cu 0.00 8.55 24.06", "Cu 1.79 14.93 24.08", "Cu 1.79 12.42 24.19", "Cu 0.00 6.02 24.20"]}, "run_times": ["search for the boundary's low forms, on the learned potential NEP89 (in LAMMPS) and the learned potential PET-MAD, 2 runs: 579 to 1,254 s each on 16 vCPUs (AMD EPYC).", "r²SCAN relaxation of the bulk, in our DFT code (1 atoms): 13 s on 16 vCPUs (AMD EPYC).", "r²SCAN relaxation of one form of the boundary, with single points of it and of the perfect crystal, in our DFT code, 3 runs (118 to 120 atoms): 469 to 541 s each on 16 vCPUs (AMD EPYC, Intel Xeon).", "r²SCAN relaxation of one form of the boundary, with single points of it and of the perfect crystal, in our DFT code (240 atoms): 512 s on 32 vCPUs (AMD EPYC).", "r²SCAN single points of the bicrystal and the perfect crystal, in our DFT code, 3 runs (61 to 240 atoms): 1,077 to 1,694 s each on 32 vCPUs (AMD EPYC).", "search for the weakest cut, on the learned potential PET-MAD (120 atoms): 61 s on 16 vCPUs (Intel Xeon).", "r²SCAN relaxation and single point of the cleaved cell, in our DFT code, 2 runs (120 atoms): 909 to 1,247 s each on 32 vCPUs (AMD EPYC).", "PBEsol relaxation of the bulk, in our DFT code (1 atoms): 12 s on 16 vCPUs (AMD EPYC).", "PBEsol single points of the bicrystal and the perfect crystal, in our DFT code (120 atoms): 760 s on 16 vCPUs (AMD EPYC).", "PBEsol single point of the cleaved cell, in our DFT code (120 atoms): 861 s on 32 vCPUs (Intel Xeon).", "RPBE relaxation of the bulk, in our DFT code (1 atoms): 13 s on 16 vCPUs (AMD EPYC).", "RPBE single points of the bicrystal and the perfect crystal, in our DFT code (120 atoms): 1,166 s on 16 vCPUs (AMD EPYC).", "RPBE single point of the cleaved cell, in our DFT code (120 atoms): 1,347 s on 32 vCPUs (Intel Xeon).", "r²SCAN single points of the bicrystal and the perfect crystal, in our DFT code, in which at least one calculation stopped for want of memory: 2,703 s on 32 vCPUs (Intel Xeon)."]}